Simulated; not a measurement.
{"formula": "Cs3FeS3", "space_group": "Cmce", "property": "relaxed structure and formation energy", "method": {"name": "r²SCAN+rVV10", "program": "dft", "known_error": "On compounds with a large volume per atom in our tests, it missed measured formation enthalpies by 0.06 eV per atom and volumes by 1.7% on average. Its competing phases and elements may have used one too. Put on one zero, their energies agreed within 0.13 meV per atom in nine of ten, but about one magnetic run in fifty ended in another state."}, "notes": ["The hull is built from a list of measured and predicted phases of these elements, in the same method. Most of those were relaxed by a learned potential and then loosely by DFT, which in a few left the potential's cell as it was.", "In our tests the cohesive energies of 22 transition metals missed by 0.4 eV per atom on average, and a compound carries its elements' errors in proportion.", "A label such as Cs1 counts that element's sites, in the structure's order.", "The formation energy is relative to bcc Cs, ferromagnetic bcc Fe and orthorhombic S₈.", "Its gap is called direct or indirect in the zone of the magnetic cell, which is twice as large as the crystal's primitive cell and folds its bands.", "Without a U, the gap in r²SCAN+rVV10 of a compound with moments on an open d shell can be several times too narrow.", "r²SCAN+rVV10 can choose the wrong magnetic order, or give one to a crystal that really has none."], "structure": {"cell": {"a": 19.239, "b": 7.23, "c": 13.375}, "sites": [["Cs", "8f", 0, 0.1191, 0.1907], ["Cs", "16g", 0.1775, 0.1429, 0.8756], ["Fe", "8d", 0.4239, 0, 0], ["S", "8f", 0, 0.2177, 0.4422], ["S", "16g", 0.1422, 0.1249, 0.6216]], "relaxed_in": "r²SCAN+rVV10", "before_relaxation": {"source": "a calculated one from the Materials Project", "space_group": "Cmce", "cell": {"a": 19.683, "b": 7.324, "c": 13.526}, "sites": [["Cs", "8f", 0, 0.1274, 0.1816], ["Cs", "16g", 0.1767, 0.1475, 0.8735], ["Fe", "8d", 0.42, 0, 0], ["S", "8f", 0, 0.2065, 0.4361], ["S", "16g", 0.1446, 0.1337, 0.6168]]}}, "values": {"formation_energy_eV_per_atom": -1.229, "energy_above_hull_meV_per_atom": 0, "cohesive_energy_eV_per_atom": 3.58, "band_gap_eV": 1.64, "gap_is_direct": true, "least_direct_gap_eV": 1.64, "density_g_per_cm3": 3.93, "volume_Å3_per_atom": 33.22, "magnetic_order": "antiferromagnetic", "kind_of_order_is_decided_in_this_method": true, "net_moment_μB_per_formula_unit": 0.0, "dimensions_of_bonding": 3, "is_polar": false, "nearest_neighbours_Å": {"Fe–S": 2.25, "Cs–S": 3.4}, "neighbours": {"Cs1": "7 S (5 at 3.40 to 3.53 and 2 at 4.11 Å), 4 Cs (2 at 3.95 and 2 at 4.01 Å) and 2 Fe at 4.03 Å [1 more S at 4.68 Å]", "Cs2": "6 S at 3.47 to 3.81 Å and 1 Fe at 3.64 Å", "Fe": "4 S (2 at 2.25 and 2 at 2.28 Å) and 1 Fe at 2.93 Å [FeS₄ tetrahedron, angles 100 to 113°]", "S1": "2 Fe at 2.28 Å (80° apart) and 5 Cs at 3.40 to 3.67 Å", "S2": "1 Fe at 2.25 Å and 7 Cs at 3.43 to 4.11 Å"}, "shortest_distances_of_other_pairs_Å": {"Cs–Cs": 3.92}, "lowest_mixture_of_other_formulas": [{"formula": "Cs4Fe2S5", "space_group": "P-1", "share_of_atoms": 0.524, "formation_energy_eV_per_atom": -1.187, "structure_is_by_analogy": true}, {"formula": "Cs9Fe2S7", "space_group": "P2_13", "share_of_atoms": 0.429, "formation_energy_eV_per_atom": -1.238, "structure_is_from": "the Materials Project"}, {"formula": "Cs2S2", "space_group": "Pbam", "share_of_atoms": 0.048, "formation_energy_eV_per_atom": -1.16, "structure_is_by_analogy": true}], "energy_above_that_mixture_meV_per_atom": -21}, "notes_on_the_results": {"notes": ["DFT reaches this structure both by itself and after a learned potential has taken the relaxation's first steps. No distortion of lower symmetry was looked for, except any that an order of spins or orbitals brings, so the crystal may be unstable against one.", "Through its 4 S, Fe shares an edge with 1 Fe. That count leaves out Cs.", "The Cs₂S₂ in the mixture lies 13 meV per atom below a measured form, which is in space group Immm (COD 1529661).", "Another structure of this formula, one built by analogy in space group P2_1/c, lies 1 meV per atom above the crystal, which counts as a tie, and has nearly the same volume."]}, "run_times": {"relaxation_and_ground_state": ["The learned potential PET-OMat, first guess at the structure, which DFT may not use (28 atoms): 8 s on 4 vCPUs (Intel Xeon).", "r²SCAN+rVV10 single point, 22 runs (spin-polarised): from 15 s (28 atoms, 16 k-points, light settings) to 52 s (56 atoms, 30 k-points) on 16 vCPUs (AMD EPYC), summing to 10 min.", "r²SCAN+rVV10 single point (28 atoms, 16 k-points, light settings): 22 s on 4 vCPUs (AMD EPYC).", "r²SCAN+rVV10 relaxation, 3 runs (spin-polarised): from 21 s (28 atoms, 12 k-points, 3 steps) to 66 s (56 atoms, 6 k-points, 6 steps) on 16 vCPUs (AMD EPYC), summing to 2.5 min.", "r²SCAN+rVV10 single point with band energies, 2 runs (56 atoms, 30 k-points, spin-polarised): 2.5 min (bands at 30 k-points) and 3.1 min (bands at 11 k-points) on 16 vCPUs (AMD EPYC).", "Together these used 4.9 vCPU-hours."]}}